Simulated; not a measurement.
{"formula": "Zr2RuAl3", "space_group": "P6_3/mmc", "property": "magnetic ordering temperature, exchange couplings and magnons", "method": {"name": "r²SCAN linear response, with a classical Monte Carlo", "program": "The DFT code and UppASD 6.0.2"}, "notes": ["The spins are turned slightly, with all the electrons free to relax, and the energy is mapped on E = −Σ J e·e over pairs of unit vectors, so a positive J favours parallel spins.", "The Curie–Weiss temperature is much rougher than an ordering temperature, and can have the wrong sign where couplings compete.", "A coupling's neighbours are the number of such pairs that an atom of its first site has, on average."], "caution": "Some of these results are doubtful; see the notes after them.", "values": {"curie_temperature_K": 66, "mean_field_temperature_K": 84, "curie_weiss_temperature_K": 84, "model_keeps_the_order": true, "magnon_bandwidth_meV": 265, "spin_wave_stiffness_meV_Å2": 495, "exchange_stiffness_pJ_per_m": 1.0, "mean_spins_with_what_they_induce_μB": {"Zr": 0.26}, "chief_couplings": [{"pair": "Zr–Zr", "distance_Å": 3.2, "neighbours": 3, "J_meV": 3.58}, {"pair": "Zr–Zr", "distance_Å": 3.28, "neighbours": 1, "J_meV": 0.03}, {"pair": "Zr–Zr", "distance_Å": 5.19, "neighbours": 1, "J_meV": 1.45}, {"pair": "Zr–Zr", "distance_Å": 5.22, "neighbours": 6, "J_meV": 0.72}, {"pair": "Zr–Zr", "distance_Å": 5.29, "neighbours": 6, "J_meV": 0.4}, {"pair": "Zr–Zr", "distance_Å": 6.18, "neighbours": 3, "J_meV": 0.42}, {"pair": "Zr–Zr", "distance_Å": 6.22, "neighbours": 6, "J_meV": 0.19}, {"pair": "Zr–Zr", "distance_Å": 8.47, "neighbours": 2, "J_meV": -0.31}]}, "structure": {"cell": {"a": 5.289, "c": 8.471}, "sites": [["Zr", "4f", "1/3", "2/3", 0.0565], ["Ru", "2a", 0, 0, 0], ["Al", "6h", 0.8341, 0.6682, 0.25]], "relaxed_in": "r²SCAN", "starting_structure": "a calculated one, made by putting other elements into a structure from the Materials Project or the Crystallography Open Database and relaxing it with the learned potential PET-OMat"}, "ground_state": {"method": "r²SCAN", "program": "dft", "energy_above_hull_meV_per_atom": 3, "magnetic_order": "ferromagnetic"}, "notes_on_the_results": {"notes": ["No d or f shell in it has a moment of over 0.25 μB, so the model takes the atoms with the largest moments for its spins. Such moments needn't act as rigid spins, so its temperatures may be far off.", "In this calculation it is a metal.", "All of one atom's couplings add up to: Zr +21.8 meV. The model fades them out between 12 and 24 Å, and each sum is of the faded ones, though the chief couplings are given whole.", "In the model this order is stable against every small turn, so no spiral, canting or other order lies lower.", "Moments this small change their size as they turn, which the model leaves out, so the temperatures may be wrong by a factor of two or more.", "The magnons are from linear spin-wave theory without anisotropy. The higher magnons would be broadened by the electrons' spin flips. The model holds these small moments at a fixed size, so its magnons may be far off.", "The response is on a k-mesh of 600 points, with a smearing of 0.1 eV.", "A metal's distant couplings converge slowly. In our test on 142 metals of up to 16 atoms, by the force theorem, a k-mesh 1.5 times as fine, with the couplings faded out by 36 Å, changed the mean-field temperature by a median 1%. It changed those stiffnesses and magnon speeds that we would give as values by a median 3%, and one in ten by over 14%, and it reversed the order's stability against small turns in 9 of the metals.", "The remaining notes are on the crystal's structure and ground state.", "DFT often gives a metal weak moments that the real one lacks, so this one's may not be real."]}, "run_times": {"this_property": ["r²SCAN single point (12 atoms, 100 k-points, spin-polarised, light settings): 10 s on 4 vCPUs (AMD EPYC).", "r²SCAN single point with exchange couplings (12 atoms, 600 k-points, spin-polarised): 14 min on 8 vCPUs (Intel Xeon).", "UppASD, classical Heisenberg Monte Carlo temperature scan with the model's ground state and spin waves (4 spins and 2,246 couplings per cell, supercells of some thousands of spins): 10 min on 2 vCPUs (AMD EPYC).", "Together these used 2.3 vCPU-hours."]}}